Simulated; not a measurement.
{"material": "amorphous Sc₂O₃ on GaP", "family": "amorphous insulators on silicon, germanium and other cubic channels", "design": {"channel": "GaP", "host": "Sc", "guest": null, "share": 0.2, "nitrogen": 0}, "what": "one periodic stack of amorphous Sc₂O₃ and GaP(001), with two interfaces", "formula": "Ga48Sc50O87P40", "method": "A stack is periodic, with two abrupt interfaces on GaP(001), and has no native oxide, interlayer, hydrogen or fixed charge. Both of the channel's faces end in Ga. The insulator has just enough extra anions to take the electrons of the faces' cut bonds. The insulator was melted and quenched between the faces by the learned potential PET-MAD, with every mass set to 25 u, under restraints that keep the channel whole, its back bonds free of anions, the anions apart and the film unpolarised. Then r²SCAN relaxed it for up to about eight steps at one k-point, with the channel's inner planes held, and lined up the two sides by the potentials at their atoms. The insulator's edges are medians over 6 cells of the glass alone, which PET-MAD quenched and r²SCAN relaxed. They are from PBE0 with 1/ε∞ of exact exchange, in one snapshot of PET-MAD's zero-point and 300 K vibrations. The channel's edges are HSE06's at r²SCAN's lattice, with the valence edge raised as spin–orbit coupling raises r²SCAN's. The code is our DFT code, but for the channel's lattice and spin–orbit shift and the glass's ε∞, which are VASP's.", "check_against_measurements": {"summary": "This method failed its check, against internal photoemission from one group on 12 channels and photoemission from seven groups on silicon. Between channels, a change in the insulator's conduction edge over the channel's valence edge was 0.68 eV off (root mean square), where 0.5 was allowed and predicting no change gives 0.70. A change of insulator was 0.69 eV off for electrons, against 0.64, and 0.87 for holes, against 0.92. Without silica, both were about twice as far off as predicting no change. Against internal photoemission, the conduction edges of insulators other than silica lay 0.5 eV too low on silicon, on average, and 0.5 eV too high on germanium. Barriers for holes were 0.7 eV too high on average, and Al₂O₃'s and HfO₂'s on silicon 0.9 to 2.3 eV too high. Nine of the alloy channels weren't compared, SiGe among them. The channel's gap, which the barrier for electrons subtracts, is unchecked, as are the density, the permittivity and the bonds.", "properties": {}}, "caveats": ["The potential feels no long-range field, and it sets where the ions near the interface end up, and so the interface's dipole. Melting eight pairs again in r²SCAN moved their mean barriers by up to 0.7 eV, and the standard errors leave that out.", "A stack has a gap if r²SCAN gives it over 0.3 eV at its one k-point. The others are averaged in, and the mean is unsound if they are the majority.", "By our own rule, a cell is partly crystallised if its cations' strongest Bragg peak is over half a perfect crystal's. Glassy ones have 0.15 to 0.4 of it, and some lie between.", "The hybrid's gaps of these glasses can miss those of real films by about 2 eV either way. Silica's is 9.9 eV against a measured 8.9 (Afanas'ev and Stesmans, 2000)."], "this_stack": {"electron_barrier_ev": 1.268, "hole_barrier_ev": 2.272, "r2scan_gap_at_one_k_point_ev": 2.248}, "mean_of_all_stacks": {"electron_barrier_ev": 1.302, "hole_barrier_ev": 2.238, "percent_with_a_gap": 100.0}, "partly_crystallised": false, "strongest_bragg_peak_of_the_cations": 0.356, "mean_atom_of_the_channel_faces": {"bonds_to_insulator_anions": 2.0, "bonds_to_insulator_cations": 0.125, "bonds_along_the_face": 0.0, "share_with_under_four_bonds": 0.0}, "largest_force_left_ev_angstrom": 0.065, "quench_ps": 13.8, "structure_from_learned_potential": {"lattice_angstrom": [[10.9, 0.0, 0.0], [0.0, 10.9, 0.0], [0.0, 0.0, 31.037]], "sites_fractional": [["Ga", 0.9663, 0.966, 0.4376], ["Ga", 0.2974, 0.2981, 0.4431], ["Ga", 0.0156, 0.509, 0.4343], ["Ga", 0.2358, 0.7195, 0.4403], ["Ga", 0.5219, 0.008, 0.4332], ["Ga", 0.7217, 0.235, 0.4505], ["Ga", 0.5205, 0.5208, 0.4384], ["Ga", 0.7491, 0.7433, 0.4373], ["P", 0.1415, 0.375, 0.3962], ["P", 0.3816, 0.136, 0.3966], ["P", 0.1267, 0.8701, 0.3985], ["P", 0.3806, 0.6273, 0.3946], ["P", 0.6342, 0.3762, 0.3991], ["P", 0.8657, 0.1267, 0.4012], ["P", 0.6316, 0.872, 0.3928], ["P", 0.8788, 0.6264, 0.3935], ["Ga", 0.0014, 0.2476, 0.3547], ["Ga", 0.2503, 0.0033, 0.3538], ["Ga", 0.003, 0.753, 0.3509], ["Ga", 0.2553, 0.5016, 0.3504], ["Ga", 0.5058, 0.2566, 0.3518], ["Ga", 0.7544, 0.0051, 0.3511], ["Ga", 0.4999, 0.7524, 0.3501], ["Ga", 0.7536, 0.4994, 0.3518], ["P", 0.125, 0.125, 0.3073], ["P", 0.375, 0.375, 0.3073], ["P", 0.125, 0.625, 0.3073], ["P", 0.375, 0.875, 0.3073], ["P", 0.625, 0.125, 0.3073], ["P", 0.875, 0.375, 0.3073], ["P", 0.625, 0.625, 0.3073], ["P", 0.875, 0.875, 0.3073], ["Ga", 0.0, 0.0, 0.2634], ["Ga", 0.25, 0.25, 0.2634], ["Ga", 0.0, 0.5, 0.2634], ["Ga", 0.25, 0.75, 0.2634], ["Ga", 0.5, 0.0, 0.2634], ["Ga", 0.75, 0.25, 0.2634], ["Ga", 0.5, 0.5, 0.2634], ["Ga", 0.75, 0.75, 0.2634], ["P", 0.125, 0.375, 0.2195], ["P", 0.375, 0.125, 0.2195], ["P", 0.125, 0.875, 0.2195], ["P", 0.375, 0.625, 0.2195], ["P", 0.625, 0.375, 0.2195], ["P", 0.875, 0.125, 0.2195], ["P", 0.625, 0.875, 0.2195], ["P", 0.875, 0.625, 0.2195], ["Ga", 0.0, 0.25, 0.1756], ["Ga", 0.25, 0.0, 0.1756], ["Ga", 0.0, 0.75, 0.1756], ["Ga", 0.25, 0.5, 0.1756], ["Ga", 0.5, 0.25, 0.1756], ["Ga", 0.75, 0.0, 0.1756], ["Ga", 0.5, 0.75, 0.1756], ["Ga", 0.75, 0.5, 0.1756], ["P", 0.125, 0.125, 0.1317], ["P", 0.375, 0.375, 0.1317], ["P", 0.125, 0.625, 0.1317], ["P", 0.375, 0.875, 0.1317], ["P", 0.625, 0.125, 0.1317], ["P", 0.875, 0.375, 0.1317], ["P", 0.625, 0.625, 0.1317], ["P", 0.875, 0.875, 0.1317], ["Ga", 0.0016, 0.9999, 0.0882], ["Ga", 0.2523, 0.2463, 0.0868], ["Ga", 0.9944, 0.5052, 0.0871], ["Ga", 0.2557, 0.747, 0.0851], ["Ga", 0.5003, 0.9987, 0.0871], ["Ga", 0.7459, 0.2528, 0.0888], ["Ga", 0.4978, 0.5017, 0.0875], ["Ga", 0.7466, 0.7551, 0.0843], ["P", 0.1246, 0.378, 0.0461], ["P", 0.3767, 0.1156, 0.0397], ["P", 0.1284, 0.8811, 0.0429], ["P", 0.3882, 0.6238, 0.0395], ["P", 0.6153, 0.3713, 0.0442], ["P", 0.8732, 0.1273, 0.0476], ["P", 0.6248, 0.887, 0.0385], ["P", 0.8654, 0.6276, 0.037], ["Ga", 0.9794, 0.2691, 0.0065], ["Ga", 0.2774, 0.9669, 0.9929], ["Ga", 0.0211, 0.7409, 0.0006], ["Ga", 0.2384, 0.5082, 0.0013], ["Ga", 0.5215, 0.2252, 0.9966], ["Ga", 0.745, 0.0323, 0.9971], ["Ga", 0.5014, 0.7668, 0.991], ["Ga", 0.7443, 0.4774, 0.9971], ["Sc", 0.8552, 0.9959, 0.8293], ["O", 0.2108, 0.031, 0.942], ["O", 0.0346, 0.509, 0.5546], ["Sc", 0.3746, 0.7378, 0.8477], ["O", 0.4155, 0.4133, 0.4716], ["O", 0.85, 0.0396, 0.6428], ["O", 0.5636, 0.6585, 0.8497], ["Sc", 0.1719, 0.6289, 0.5301], ["O", 0.0867, 0.4141, 0.8292], ["Sc", 0.1779, 0.5111, 0.7863], ["O", 0.3734, 0.9025, 0.8152], ["Sc", 0.2283, 0.2285, 0.9454], ["Sc", 0.765, 0.1698, 0.6774], ["O", 0.1202, 0.5829, 0.8938], ["O", 0.0445, 0.9942, 0.7028], ["O", 0.2858, 0.0117, 0.5465], ["Sc", 0.9254, 0.8864, 0.6672], ["O", 0.7506, 0.2744, 0.5073], ["O", 0.6699, 0.2498, 0.8737], ["Sc", 0.461, 0.4628, 0.8032], ["O", 0.3062, 0.727, 0.4937], ["Sc", 0.161, 0.1275, 0.6666], ["Sc", 0.6653, 0.1584, 0.5485], ["O", 0.2257, 0.7838, 0.7115], ["O", 0.3145, 0.3743, 0.7787], ["O", 0.3237, 0.5927, 0.6613], ["Sc", 0.0162, 0.0109, 0.9359], ["O", 0.6307, 0.3735, 0.7889], ["Sc", 0.5097, 0.0218, 0.81], ["Sc", 0.775, 0.3278, 0.825], ["O", 0.2769, 0.7435, 0.5754], ["O", 0.2469, 0.9719, 0.6346], ["O", 0.3175, 0.5864, 0.8202], ["O", 0.2679, 0.2161, 0.4947], ["O", 0.0038, 0.0558, 0.8755], ["O", 0.8005, 0.0429, 0.5521], ["Sc", 0.9608, 0.5182, 0.8693], ["Sc", 0.2628, 0.4652, 0.8875], ["Sc", 0.766, 0.3008, 0.9275], ["Sc", 0.9161, 0.1424, 0.5946], ["Sc", 0.6602, 0.646, 0.5356], ["O", 0.5015, 0.8329, 0.7258], ["O", 0.6673, 0.167, 0.9703], ["O", 0.7809, 0.5119, 0.5524], ["O", 0.4612, 0.1477, 0.7687], ["Sc", 0.3529, 0.9044, 0.6853], ["O", 0.8324, 0.5584, 0.6293], ["Sc", 0.9959, 0.1217, 0.753], ["Sc", 0.1286, 0.1136, 0.5275], ["O", 0.6807, 0.9624, 0.7992], ["Sc", 0.6753, 0.874, 0.7386], ["O", 0.8018, 0.8473, 0.8648], ["O", 0.4761, 0.2295, 0.5546], ["O", 0.1234, 0.6071, 0.4648], ["O", 0.5917, 0.127, 0.4719], ["O", 0.4206, 0.0977, 0.8611], ["Sc", 0.144, 0.8651, 0.592], ["Sc", 0.4175, 0.1065, 0.508], ["Sc", 0.8116, 0.7873, 0.9239], ["O", 0.2346, 0.8366, 0.8767], ["O", 0.085, 0.4797, 0.6454], ["O", 0.0828, 0.5102, 0.7292], ["O", 0.5284, 0.7498, 0.5635], ["Sc", 0.4008, 0.6327, 0.6029], ["O", 0.0249, 0.0171, 0.4897], ["Sc", 0.906, 0.9015, 0.5299], ["O", 0.7599, 0.7159, 0.7662], ["Sc", 0.3954, 0.8455, 0.5314], ["O", 0.523, 0.9998, 0.5643], ["O", 0.9249, 0.4079, 0.4665], ["O", 0.4611, 0.7805, 0.6433], ["Sc", 0.0766, 0.8261, 0.7506], ["O", 0.8672, 0.3692, 0.979], ["Sc", 0.4199, 0.3984, 0.5389], ["O", 0.613, 0.7178, 0.9481], ["O", 0.4504, 0.4183, 0.8711], ["Sc", 0.9251, 0.6419, 0.5805], ["Sc", 0.5482, 0.5784, 0.9089], ["Sc", 0.142, 0.63, 0.6774], ["O", 0.8836, 0.2342, 0.718], ["O", 0.6339, 0.636, 0.469], ["O", 0.1469, 0.6401, 0.9834], ["O", 0.9594, 0.733, 0.7109], ["O", 0.2129, 0.2644, 0.8852], ["O", 0.1635, 0.1243, 0.8055], ["Sc", 0.1978, 0.723, 0.9255], ["Sc", 0.3765, 0.0888, 0.6023], ["O", 0.8204, 0.6257, 0.8928], ["Sc", 0.5868, 0.8847, 0.6152], ["O", 0.3187, 0.0896, 0.7057], ["O", 0.0427, 0.1876, 0.96], ["O", 0.7506, 0.2635, 0.6015], ["O", 0.0652, 0.6789, 0.7902], ["Sc", 0.4891, 0.2457, 0.8884], ["O", 0.0251, 0.2555, 0.5519], ["O", 0.8418, 0.5203, 0.8164], ["O", 0.3655, 0.6317, 0.9077], ["O", 0.6759, 0.049, 0.7135], ["O", 0.6092, 0.2813, 0.6886], ["O", 0.9611, 0.9508, 0.7817], ["O", 0.7934, 0.7615, 0.5555], ["O", 0.7408, 0.8208, 0.671], ["O", 0.0363, 0.0077, 0.5751], ["O", 0.1262, 0.2372, 0.7221], ["Sc", 0.1304, 0.3685, 0.5979], ["O", 0.8524, 0.8556, 0.4662], ["O", 0.6153, 0.5574, 0.6703], ["O", 0.431, 0.9432, 0.4776], ["O", 0.425, 0.2324, 0.9481], ["O", 0.4955, 0.0249, 0.6491], ["O", 0.2545, 0.2233, 0.6152], ["O", 0.8985, 0.3435, 0.8815], ["O", 0.8325, 0.9649, 0.9528], ["Sc", 0.9176, 0.5993, 0.7613], ["Sc", 0.7404, 0.6888, 0.8327], ["Sc", 0.7804, 0.6411, 0.681], ["Sc", 0.0509, 0.2334, 0.8503], ["Sc", 0.2795, 0.2024, 0.762], ["Sc", 0.2571, 0.0071, 0.8552], ["O", 0.8951, 0.1875, 0.809], ["O", 0.0438, 0.7643, 0.5443], ["Sc", 0.6432, 0.4295, 0.7263], ["Sc", 0.4679, 0.6549, 0.6985], ["O", 0.5025, 0.5411, 0.7464], ["O", 0.2832, 0.4888, 0.5651], ["Sc", 0.0041, 0.3681, 0.6936], ["O", 0.359, 0.8362, 0.9694], ["O", 0.6601, 0.4493, 0.9433], ["O", 0.2547, 0.4167, 0.9519], ["O", 0.0209, 0.2447, 0.6402], ["O", 0.0309, 0.7653, 0.6307], ["Sc", 0.6977, 0.4467, 0.6084], ["O", 0.0091, 0.8072, 0.9436], ["Sc", 0.9009, 0.3854, 0.5254], ["O", 0.8254, 0.4872, 0.7179], ["O", 0.5417, 0.5051, 0.5725], ["Sc", 0.5132, 0.1304, 0.7066]]}, "structure_after_r2scan": {"lattice_angstrom": [[10.9, 0.0, 0.0], [0.0, 10.9, 0.0], [0.0, 0.0, 31.037]], "sites_fractional": [["Ga", 0.9625, 0.9618, 0.4383], ["Ga", 0.295, 0.2948, 0.444], ["Ga", 0.012, 0.506, 0.4347], ["Ga", 0.2323, 0.7166, 0.4413], ["Ga", 0.5178, 0.0042, 0.4345], ["Ga", 0.717, 0.2309, 0.4514], ["Ga", 0.5162, 0.518, 0.4392], ["Ga", 0.7453, 0.7397, 0.4379], ["P", 0.1398, 0.3729, 0.3967], ["P", 0.3796, 0.1337, 0.3972], ["P", 0.1242, 0.8681, 0.3991], ["P", 0.3778, 0.6262, 0.3951], ["P", 0.6318, 0.3743, 0.3997], ["P", 0.8628, 0.124, 0.4019], ["P", 0.6286, 0.8701, 0.3934], ["P", 0.8764, 0.6244, 0.3937], ["Ga", 0.9996, 0.246, 0.3551], ["Ga", 0.2486, 0.0019, 0.354], ["Ga", 0.0016, 0.7515, 0.3511], ["Ga", 0.2536, 0.4999, 0.3507], ["Ga", 0.504, 0.2546, 0.3522], ["Ga", 0.7524, 0.003, 0.3515], ["Ga", 0.498, 0.7505, 0.3503], ["Ga", 0.7514, 0.4972, 0.352], ["P", 0.125, 0.125, 0.3073], ["P", 0.375, 0.375, 0.3073], ["P", 0.125, 0.625, 0.3073], ["P", 0.375, 0.875, 0.3073], ["P", 0.625, 0.125, 0.3073], ["P", 0.875, 0.375, 0.3073], ["P", 0.625, 0.625, 0.3073], ["P", 0.875, 0.875, 0.3073], ["Ga", 0.0, 0.0, 0.2634], ["Ga", 0.25, 0.25, 0.2634], ["Ga", 0.0, 0.5, 0.2634], ["Ga", 0.25, 0.75, 0.2634], ["Ga", 0.5, 0.0, 0.2634], ["Ga", 0.75, 0.25, 0.2634], ["Ga", 0.5, 0.5, 0.2634], ["Ga", 0.75, 0.75, 0.2634], ["P", 0.125, 0.375, 0.2195], ["P", 0.375, 0.125, 0.2195], ["P", 0.125, 0.875, 0.2195], ["P", 0.375, 0.625, 0.2195], ["P", 0.625, 0.375, 0.2195], ["P", 0.875, 0.125, 0.2195], ["P", 0.625, 0.875, 0.2195], ["P", 0.875, 0.625, 0.2195], ["Ga", 0.0, 0.25, 0.1756], ["Ga", 0.25, 0.0, 0.1756], ["Ga", 0.0, 0.75, 0.1756], ["Ga", 0.25, 0.5, 0.1756], ["Ga", 0.5, 0.25, 0.1756], ["Ga", 0.75, 0.0, 0.1756], ["Ga", 0.5, 0.75, 0.1756], ["Ga", 0.75, 0.5, 0.1756], ["P", 0.125, 0.125, 0.1317], ["P", 0.375, 0.375, 0.1317], ["P", 0.125, 0.625, 0.1317], ["P", 0.375, 0.875, 0.1317], ["P", 0.625, 0.125, 0.1317], ["P", 0.875, 0.375, 0.1317], ["P", 0.625, 0.625, 0.1317], ["P", 0.875, 0.875, 0.1317], ["Ga", 0.0011, 0.0005, 0.0881], ["Ga", 0.2517, 0.2465, 0.0868], ["Ga", 0.9933, 0.5056, 0.0869], ["Ga", 0.2544, 0.7481, 0.0848], ["Ga", 0.4992, 0.9987, 0.0871], ["Ga", 0.7452, 0.2531, 0.089], ["Ga", 0.4971, 0.5025, 0.0875], ["Ga", 0.7459, 0.7551, 0.0844], ["P", 0.123, 0.3775, 0.0463], ["P", 0.3738, 0.1147, 0.04], ["P", 0.1273, 0.8822, 0.0425], ["P", 0.3859, 0.6237, 0.0393], ["P", 0.6146, 0.3711, 0.0445], ["P", 0.8706, 0.1269, 0.0478], ["P", 0.6232, 0.8864, 0.0387], ["P", 0.863, 0.6263, 0.037], ["Ga", 0.9765, 0.2693, 0.0069], ["Ga", 0.2754, 0.9673, 0.9916], ["Ga", 0.0179, 0.741, 0.0008], ["Ga", 0.235, 0.5082, 0.001], ["Ga", 0.5188, 0.2259, 0.998], ["Ga", 0.7408, 0.0329, 0.9972], ["Ga", 0.4988, 0.7662, 0.9912], ["Ga", 0.7414, 0.4763, 0.9964], ["Sc", 0.8479, 0.9963, 0.8306], ["O", 0.2091, 0.0303, 0.9401], ["O", 0.0267, 0.5047, 0.555], ["Sc", 0.3708, 0.7364, 0.8486], ["O", 0.4113, 0.4105, 0.4725], ["O", 0.837, 0.0345, 0.6425], ["O", 0.5579, 0.6563, 0.851], ["Sc", 0.1661, 0.6247, 0.5308], ["O", 0.0854, 0.4153, 0.8316], ["Sc", 0.1695, 0.5112, 0.7868], ["O", 0.3773, 0.9053, 0.8194], ["Sc", 0.2232, 0.2288, 0.9467], ["Sc", 0.7492, 0.1655, 0.6763], ["O", 0.1135, 0.5829, 0.8947], ["O", 0.0321, 0.991, 0.7019], ["O", 0.2787, 0.0064, 0.547], ["Sc", 0.9136, 0.8816, 0.6666], ["O", 0.7456, 0.2698, 0.5082], ["O", 0.6678, 0.2478, 0.8742], ["Sc", 0.452, 0.4587, 0.8039], ["O", 0.302, 0.722, 0.4949], ["Sc", 0.1517, 0.1225, 0.6676], ["Sc", 0.6582, 0.1533, 0.5491], ["O", 0.2135, 0.7813, 0.712], ["O", 0.3043, 0.3728, 0.7792], ["O", 0.3113, 0.5874, 0.6624], ["Sc", 0.0105, 0.009, 0.9365], ["O", 0.6234, 0.3715, 0.7897], ["Sc", 0.5073, 0.0291, 0.8136], ["Sc", 0.7698, 0.328, 0.8257], ["O", 0.2702, 0.7383, 0.5762], ["O", 0.2372, 0.9687, 0.6354], ["O", 0.31, 0.5847, 0.8208], ["O", 0.2619, 0.2133, 0.4956], ["O", 0.9889, 0.0584, 0.8767], ["O", 0.7936, 0.0383, 0.552], ["Sc", 0.9552, 0.5174, 0.8703], ["Sc", 0.2525, 0.4625, 0.8866], ["Sc", 0.7646, 0.297, 0.9281], ["Sc", 0.9074, 0.1377, 0.5951], ["Sc", 0.6535, 0.6413, 0.5365], ["O", 0.4905, 0.8288, 0.7266], ["O", 0.6623, 0.1669, 0.9702], ["O", 0.7721, 0.5054, 0.5533], ["O", 0.4508, 0.146, 0.7701], ["Sc", 0.3419, 0.9008, 0.6866], ["O", 0.8207, 0.5564, 0.6299], ["Sc", 0.9794, 0.1204, 0.7519], ["Sc", 0.1218, 0.1096, 0.5288], ["O", 0.6747, 0.9649, 0.8], ["Sc", 0.6632, 0.8726, 0.7407], ["O", 0.7933, 0.8472, 0.8655], ["O", 0.4686, 0.2233, 0.5551], ["O", 0.119, 0.6046, 0.4653], ["O", 0.5867, 0.1237, 0.4728], ["O", 0.42, 0.1022, 0.8648], ["Sc", 0.1369, 0.8598, 0.5927], ["Sc", 0.4098, 0.1013, 0.5086], ["Sc", 0.8053, 0.7871, 0.9248], ["O", 0.2287, 0.8346, 0.8769], ["O", 0.0725, 0.4764, 0.6457], ["O", 0.0713, 0.5068, 0.7296], ["O", 0.5229, 0.7433, 0.566], ["Sc", 0.3924, 0.6263, 0.6044], ["O", 0.0205, 0.0119, 0.4907], ["Sc", 0.9004, 0.8969, 0.5304], ["O", 0.7502, 0.7157, 0.7674], ["Sc", 0.3914, 0.8408, 0.5331], ["O", 0.5144, 0.9932, 0.566], ["O", 0.9181, 0.4072, 0.4665], ["O", 0.4469, 0.7767, 0.6448], ["Sc", 0.064, 0.8256, 0.7508], ["O", 0.865, 0.369, 0.9789], ["Sc", 0.4112, 0.3923, 0.5397], ["O", 0.61, 0.7151, 0.9486], ["O", 0.444, 0.4174, 0.8719], ["Sc", 0.9182, 0.6369, 0.5812], ["Sc", 0.5405, 0.5757, 0.9095], ["Sc", 0.1293, 0.626, 0.6783], ["O", 0.8698, 0.2315, 0.7163], ["O", 0.6294, 0.6332, 0.4699], ["O", 0.1452, 0.6418, 0.9843], ["O", 0.946, 0.7314, 0.7109], ["O", 0.2049, 0.2634, 0.8865], ["O", 0.1628, 0.1204, 0.8094], ["Sc", 0.1938, 0.7218, 0.9259], ["Sc", 0.3685, 0.0846, 0.603], ["O", 0.8159, 0.6263, 0.8933], ["Sc", 0.5769, 0.8794, 0.6187], ["O", 0.3065, 0.0857, 0.7071], ["O", 0.0394, 0.1836, 0.9612], ["O", 0.74, 0.2574, 0.6027], ["O", 0.055, 0.6779, 0.7896], ["Sc", 0.489, 0.2491, 0.8918], ["O", 0.017, 0.2516, 0.5527], ["O", 0.8363, 0.5186, 0.8171], ["O", 0.3596, 0.6316, 0.908], ["O", 0.6638, 0.0452, 0.714], ["O", 0.5966, 0.2778, 0.6892], ["O", 0.9506, 0.9506, 0.7817], ["O", 0.789, 0.7549, 0.555], ["O", 0.7265, 0.8178, 0.6701], ["O", 0.0282, 0.0031, 0.5761], ["O", 0.1131, 0.2332, 0.7238], ["Sc", 0.1216, 0.3639, 0.5985], ["O", 0.8485, 0.8518, 0.4663], ["O", 0.6018, 0.5543, 0.6701], ["O", 0.428, 0.9375, 0.4789], ["O", 0.4187, 0.2348, 0.9505], ["O", 0.4847, 0.0207, 0.6507], ["O", 0.2463, 0.2197, 0.6153], ["O", 0.894, 0.3425, 0.8817], ["O", 0.8275, 0.9651, 0.953], ["Sc", 0.9059, 0.5984, 0.7615], ["Sc", 0.7344, 0.6879, 0.8343], ["Sc", 0.7659, 0.6379, 0.6812], ["Sc", 0.0461, 0.2311, 0.8512], ["Sc", 0.2686, 0.1987, 0.7638], ["Sc", 0.2583, 0.0076, 0.859], ["O", 0.8897, 0.1891, 0.8084], ["O", 0.0381, 0.7599, 0.545], ["Sc", 0.6326, 0.4259, 0.7271], ["Sc", 0.4549, 0.651, 0.6996], ["O", 0.4941, 0.5384, 0.7473], ["O", 0.2743, 0.4831, 0.566], ["Sc", 0.9939, 0.3644, 0.6941], ["O", 0.3582, 0.837, 0.9691], ["O", 0.6556, 0.4447, 0.9429], ["O", 0.2476, 0.4172, 0.9515], ["O", 0.0136, 0.2401, 0.6407], ["O", 0.0217, 0.7601, 0.6309], ["Sc", 0.6868, 0.4425, 0.609], ["O", 0.0041, 0.8071, 0.9441], ["Sc", 0.8945, 0.3821, 0.5255], ["O", 0.8132, 0.4861, 0.7183], ["O", 0.5322, 0.4986, 0.5733], ["Sc", 0.5011, 0.1279, 0.7081]]}, "definitions": "The barrier for holes is the channel's valence edge less the insulator's, and that for electrons is the insulator's conduction edge less the channel's. By our own rule, the glass's valence edge passes over one filled level for every 20 anions, which in oxides usually puts it 0.2 to 0.7 eV under the highest, and with nitrogen can put it further. Its conduction edge passes over up to as many empty levels that are spread over fewer than ten atoms.", "run_times": ["r²SCAN and HSE06 on the channel's crystal in our DFT code (8 atoms): 15 s on 16 vCPUs (AMD EPYC).", "melt, quench and vibrations of the glass with PET-MAD, 6 runs (105 atoms): 959 to 2,937 s each on 4 vCPUs (AMD EPYC, Intel Xeon).", "r²SCAN relaxation of the glass in our DFT code, 6 runs (105 atoms): 75 to 466 s each on 16 vCPUs (AMD EPYC, Intel Xeon).", "levels of the glass in our DFT code, once with HSE06 and twice with dielectric-dependent PBE0, 6 runs (105 atoms): 253 to 497 s each on 16 vCPUs (AMD EPYC).", "melt and quench of the insulator on the channel with PET-MAD, 10 runs (225 atoms): 481 to 1,650 s each on 16 vCPUs (AMD EPYC, Intel Xeon).", "r²SCAN relaxation of the stack in our DFT code, 10 runs (225 atoms): 153 to 528 s each on 16 vCPUs (Intel Xeon)."]}